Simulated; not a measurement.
{"formula": "CaSc3(BO3)4", "space_group": "R32", "property": "a calculation that gave no result", "of": {"calculation": "the phonons' Boltzmann equation", "settings": {"functional": "r2SCAN", "temperature": 300, "grain": 100}}, "method": {"name": "the phonons' Boltzmann equation, for the crystal as relaxed in r²SCAN", "program": "dft"}, "notes": ["The remaining notes are on the crystal's structure and ground state.", "Without a U, r²SCAN can turn an insulating oxide or halide with moments into a metal.", "r²SCAN can give a metal moments that are too large, or that the real one lacks, and can choose the wrong order."], "caution": "The crystal's structure or ground state is in some doubt; see the notes after the results.", "structure": {"cell": {"a": 9.787, "c": 7.964}, "sites": [["Ca", "3a", 0, 0, 0], ["Sc", "9d", 0.5478, 0, 0], ["B", "3b", 0, 0, 0.5], ["B", "9e", 0.4501, 0, 0.5], ["O", "9e", 0.5906, 0, 0.5], ["O", "9e", 0.86, 0, 0.5], ["O", "18f", 0.0199, 0.2119, 0.1825]], "relaxed_in": "r²SCAN", "starting_structure": "a calculated one from the Alexandria database"}, "ground_state": {"method": "r²SCAN", "program": "dft", "energy_above_hull_meV_per_atom": 54, "magnetic_order": "ferromagnetic", "kind_of_order_is_decided_in_this_method": false}, "notes_on_the_results": {"notes": ["The conductivity isn't settled, since in 1 of the first 2 pairs of displaced supercells the electrons settled with other magnetic moments than the crystal's at rest. The supercells have other k-points and another smearing than the ground state, which can change a metal's moments too.", "The remaining notes are on the crystal's structure and ground state.", "The magnetic order is undecided, since the lowest states are too close to rank with confidence.", "The ground state's Fermi level lies about 0.2 eV below a gap of about 5.0 eV, with 1 hole between them for every 20 atoms. A functional without exact exchange, or a high symmetry, can spread out a carrier that the real crystal traps."]}, "run_times": {"this_calculation": ["Drawing of randomly displaced supercells: 3 s on 4 vCPUs (AMD EPYC).", "r²SCAN single point, 4 runs (spin-polarised): from 33 s (60 atoms, 3×3×3 k-mesh) to 62 s (100 atoms, 16 k-points) on 16 vCPUs (AMD EPYC), summing to 3.0 min.", "Together these used 49 vCPU-minutes."]}}